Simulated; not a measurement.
{"formula": "CaAgIn6", "space_group": "Cmmm", "property": "optical response and colour of a metal", "method": {"name": "r²SCAN", "program": "dft", "known_error": "In our tests on 21 metals, its reflectance near 633 nm missed the measured one by 4 percentage points in the median, but by 19 to 28 in copper, TiN and AuAl₂, and in an earlier test by 38 in VN."}, "notes": ["The spectrum is that of independent particles, without local fields or spin–orbit coupling. The free electrons' damping isn't calculated, but taken as 0.1 eV. The transitions between bands are smeared by 0.1 eV, and their lifetimes, which would smooth peaks and dips, are left out.", "A reflectance is a flat surface's at normal incidence, and the colour is that of its mirror reflection in daylight. They and ε are means over polarisations. The film is free-standing and has that mean ε, and the sunlight is AM1.5G. The sphere is far smaller than the wavelength, and a value for a range is a mean over photon energy.", "The lowest plasmon is taken as the first energy at which ε₁ rises through zero with an ε₂ under 2, or under 5 if that zero is sharp. The strongest peak of energy loss can lie far higher. Over 8 eV ε₁ often grazes zero, so the plasmon can be many eV wide, and another zero could have counted. Its energy hasn't been tested against measurement."], "values": {"unscreened_plasma_energy_of_free_electrons_eV": 6.28, "least_unscreened_plasma_energy_over_polarisations_eV": 6.1, "polarisation_of_plasmon_and_onset": "none, as they are those of the mean ε", "lowest_plasmon_eV": 10.93, "interband_onset_eV": null, "reflectance_percent": {"450 nm": 83, "550 nm": 84, "633 nm": 84, "650 nm": 84}, "permittivity_at_633_nm": {"ε1": -30, "ε2": 18}, "interband_ε2": {"0.5 eV": 168, "0.75 eV": 97, "1 eV": 56, "1.25 eV": 49, "1.5 eV": 40, "2 eV": 17, "3 eV": 5.4, "5 eV": 2.7}, "plasmonic_quality_−ε1/ε2_at_633_nm": 1.7, "colour_CIELAB": {"L*": 93, "a*": 0, "b*": 1, "C*": 1}, "sunlight_absorbed_by_an_opaque_piece_percent": 16, "daylight_through_a_10_nm_film_percent": 18, "width_of_hyperbolic_range_eV": 0.0, "absorption_of_a_small_sphere_in_water_um2_per_um3": {"400 to 700 nm": 7.6, "700 to 1350 nm": 1.7}, "mean_interband_ε2_from_800_to_2500_nm": 73}, "structure": {"cell": {"a": 7.605, "b": 10.848, "c": 4.888}, "sites": [["Ca", "2a", 0, 0, 0], ["Ag", "2b", 0.5, 0, 0], ["In", "4e", 0.25, 0.25, 0], ["In", "4h", 0.3001, 0, 0.5], ["In", "4j", 0, 0.212, 0.5]], "relaxed_in": "r²SCAN", "starting_structure": "a calculated one from the Alexandria database"}, "ground_state": {"method": "r²SCAN", "program": "dft", "energy_above_hull_meV_per_atom": 82, "magnetic_order": "none"}, "notes_on_the_results": {"notes": ["The free electrons' plasma energy is 6.28 eV (6.3 along a, 6.1 along b and 6.5 along c). With the transitions between bands, the lowest plasmon lies at 10.93 eV, where the mean ε₁ rises through zero and ε₂, with the free electrons' part, is 0.31.", "The mean ε₂ of the transitions between bands is already over 1 at 0.3 eV, the lowest energy that is looked at, so no onset is given. A clear window, in which it stays under 1 just above the plasmon, is looked for only where the plasmon lies under 5 eV.", "At 633 nm, depending on the polarisation, it reflects 86% along a, 83% along b and 83% along c, a contrast of 3 points.", "The absorption of a small sphere of it in water has no strong, clear peak between 0.5 and 5 eV, but rises to 172 μm² per μm³ by 5 eV. The sphere's plasmon needs ε₁ near −3.5 and a small ε₂."]}, "run_times": {"this_property": ["r²SCAN single point with independent-particle optics (8 atoms, 288 k-points, 144-point k-mesh for the optics, 118 bands, k·p interpolation between the k-points): 2.9 min on 4 vCPUs (Intel Xeon)."]}}